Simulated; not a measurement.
{"formula": "Zr7Co2Pd2", "space_group": "Imm2", "property": "plasma frequency and Fermi velocity", "method": {"name": "r²SCAN", "program": "The DFT code and BoltzTraP2 26.3.1", "known_error": "In our tests on 28 metals, its plasma frequencies missed the measured ones by 13% in the median and were mostly too high, most of all in the magnets Fe and FeSn, at 1.7 and 2.6 times the measured."}, "notes": ["BoltzTraP2 interpolated the bands from 476 irreducible k-points. The sums over the Fermi surface are at 300 K, without spin–orbit coupling. The plasma frequency is Drude's, unscreened. All electrons are taken to have one mean free path λ, which isn't calculated. Correlations that make electrons heavier are left out.", "The remaining notes are on the crystal's structure and ground state.", "r²SCAN puts the magnetic metals Cr, Fe and Co too low in energy beside many of their compounds, so one that has been made can seem unstable, most of all where that element is among its competing phases."], "structure": {"cell": {"a": 3.341, "b": 14.22, "c": 9.043}, "sites": [["Zr", "2a", 0, 0, 0], ["Zr", "4d", 0, 0.1318, 0.3938], ["Zr", "4d", 0, 0.3112, 0.6108], ["Zr", "4d", 0, 0.3717, 0.2558], ["Co", "4d", 0, 0.2286, 0.9125], ["Pd", "2a", 0, 0, 0.6188], ["Pd", "2b", 0, 0.5, 0.7583]], "relaxed_in": "r²SCAN", "starting_structure": "a calculated one from the Alexandria database"}, "values": {"plasma_frequency_eV": 2.29, "rms_fermi_velocity_1e5_m_per_s": 2.09, "resistivity_times_mean_free_path_1e-16_ohm_m2": 21.8, "lowest_plasma_frequency_eV": 1.58, "highest_plasma_frequency_eV": 3.27, "resistivity_times_mean_free_path_along_best_axis_1e-16_ohm_m2": 12.0, "resistivity_times_mean_free_path_along_worst_axis_1e-16_ohm_m2": 37.0}, "ground_state": {"method": "r²SCAN", "program": "dft", "energy_above_hull_meV_per_atom": 89, "magnetic_order": "none"}, "notes_on_the_results": {"notes": ["The plasma frequency is 3.27 eV along a, 1.61 along c and 1.58 along b, with a root mean square of 2.29. On their own k-mesh, these sums have 0.90 states per eV and atom at the Fermi level.", "The resistivity times λ is 12.0 × 10⁻¹⁶ Ω m² along a, 36.6 along b and 37.0 along c, with a harmonic mean of 21.8."]}, "run_times": {"this_property": ["r²SCAN single point with band energies, 5 runs (11 atoms, 216 k-points): from 16 s (bands at 72 k-points) to 49 s (bands at 476 k-points) on 16 vCPUs, summing to 2.8 min.", "BoltzTraP2, band interpolation and Boltzmann transport, 3 runs (11 atoms, 9 bands): from 4 s (72 irreducible k-points) to 4 s (476 irreducible k-points) on 4 vCPUs (AMD EPYC), summing to 12 s.", "Together these used 45 vCPU-minutes."]}}